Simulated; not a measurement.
{"material": "amorphous SiO₂/largely crystalline HfO₂ with an oxide layer of Ac, at 10.9×10¹⁴ cations/cm²", "family": "thinner and thicker dipole layers between amorphous silica and largely crystalline hafnia", "design": {"dopant": "Ac", "codopant": null, "share": 50, "cations": 12}, "added_cations_1e14_per_cm2": {"Ac": 10.88}, "method": "Learned potentials made this structure. NEP89 quenched the two films, and PET-MAD relaxed them, and then, with every mass set to 25 u, melted the middle of the stack at 5000 K, held it at 3200 K for 4.5 ps, cooled it to 1400 K in 9 ps and then to 100 K, and relaxed it. r²SCAN at 500 eV (PAW, Γ point, dipole correction) then relaxed it for up to 12 steps, towards 0.12 eV/Å. Atoms tagged 0 stayed where the potentials put them, and those tagged 2 moved as one body. The undoped stacks' and crystalline oxides' values were calculated beforehand in the DFT code, with the same PAW files. A threshold shift is the vacuum step of a blank, which is the same stack with a layer of HfO₂, less this stack's. The blank's layer has as many cations as this one. What HSE06 adds to the blank is taken from a blank with eight. No cell was tested for whether bonds still join the silica to the hafnia.", "check_against_measurements": "At this dose the method failed its check. With La, Al and Y, mean shifts from the blank were 0.37 V off, where predicting no shift gives 0.29, though the three came out in the measured order. From the stack with no layer, which wasn't the check's zero, they were 0.20 V off. The measured values were interpolated or scaled from other doses, and the other elements and quantities are unchecked at this one. No measured shift was compared for Ac.", "limits": "There is no silicon channel, gate metal or fixed charge, and the layer was put at the interface by hand. The potentials have no explicit long-range electrostatics. PET-MAD's energies favour large dipoles more than r²SCAN's do, so it probably exaggerates differences between layers. The slab's free faces can set its gap. The melt's height is fixed by an assumed volume for each oxide, which the added thickness mostly repeats.", "note": "This is one small glass. Its step scatters from glass to glass by 0.6 to 1.2 V, depending on the layer, so only the mean of many is a prediction. A state's shares are as the DFT code divides it among the atoms, and another division would give other shares.", "zero_of_the_shifts": "The blank only adds HfO₂ to HfO₂, which should shift nothing, yet its vacuum step lies 0.41 ± 0.05 V from that of the stack with no layer, for an unknown cause. So the zero of these shifts is unsure by about that much, and those from the blank were mostly more negative than the measured ones.", "threshold_shift_of_all_cells_V": {"mean": -0.761, "standard_error": 0.081, "cells": 127, "mean_from_the_stack_with_no_layer": -0.349}, "r2SCAN": {"vacuum_step_hafnia_less_silica_eV": -2.369, "slab_gap_eV": 3.851, "highest_filled_state_shares": {"O": 0.93, "Si": 0.03, "Hf": 0.0, "Ac": 0.03}, "lowest_empty_state_shares": {"O": 0.42, "Si": 0.0, "Hf": 0.56, "Ac": 0.01}, "threshold_shift_V": 0.538, "largest_force_left_eV_per_angstrom": 0.564, "dopants": {"Ac": {"effective_coordination_number": 5.7, "oxygen_bond_angstrom": 2.534, "share_of_its_oxygens_on_Si": 0.5, "share_of_its_oxygens_on_Hf": 0.52}}, "Si_O_Si_bridges": 38, "oxygens_on_one_Si": 20, "O_O_bonds": 0}, "structure_from_the_learned_potentials": {"cell_angstrom": [10.5, 10.5, 32.0], "elements": "O Si O Si O O O Si Si Si Si O O O O O O O Si O O O O O O O O Si Si O O O Si Si Si Si O O O O O Si O Si Si O O Si O O O Si Si Si O O Si O O O O O O O O O O Si Si O O Si O O O Hf Hf O O O O Hf Hf O O Hf O O O Hf Hf O Hf O O O O O O Hf Hf Hf O Hf Hf O O O O O O O O O Hf Hf Hf O O O O Hf Hf O O O Hf O O Hf O Hf Hf O Hf O O O O Hf O O O O Ac O O O O Ac Ac Ac O Ac Ac O Ac O O O Ac Ac O O Ac O O Ac O O O O O Ac", "tags": "000111001000100001110011001000101100001100001110000111111100111110111110122111221122221221111121112222111211111111122221222222111121212122122222111111111111111111111111111111", "positions_angstrom": [[5.39, 8.342, 6.039], [2.246, 3.444, 6.123], [2.34, 6.485, 8.107], [2.265, 8.905, 11.832], [1.403, 4.905, 11.426], [5.574, 7.034, 12.903], [1.194, 2.421, 5.406], [0.856, 8.887, 6.622], [7.951, 4.314, 10.22], [4.861, 2.137, 6.738], [2.404, 6.354, 6.478], [0.125, 1.775, 7.731], [7.302, 1.944, 12.633], [1.341, 10.381, 6.184], [5.27, 7.155, 8.355], [6.27, 3.005, 6.75], [5.158, 4.375, 8.598], [9.77, 5.339, 17.325], [1.36, 1.302, 11.491], [1.326, 1.197, 15.028], [3.773, 2.955, 5.831], [7.704, 4.504, 8.634], [3.723, 1.518, 16.137], [3.53, 3.56, 10.469], [3.962, 6.274, 6.11], [1.108, 8.76, 8.219], [2.323, 8.045, 10.453], [6.443, 4.4, 7.603], [5.823, 9.786, 6.653], [7.312, 9.922, 6.064], [7.623, 0.211, 10.638], [1.628, 7.661, 5.883], [10.333, 5.402, 15.75], [6.598, 7.77, 16.697], [0.986, 2.712, 8.711], [5.941, 8.342, 9.211], [6.418, 5.698, 6.61], [5.719, 9.681, 8.282], [2.283, 10.489, 11.518], [9.698, 9.227, 10.574], [4.353, 1.982, 8.289], [0.433, 1.247, 6.227], [5.031, 0.62, 6.18], [8.786, 10.09, 6.617], [2.195, 0.969, 16.327], [5.237, 8.498, 10.657], [7.796, 8.904, 16.667], [1.553, 7.498, 9.121], [9.752, 8.802, 6.354], [9.444, 0.815, 5.765], [1.853, 4.984, 5.788], [2.691, 3.949, 11.803], [0.193, 5.156, 10.368], [5.258, 8.455, 12.286], [10.454, 1.007, 12.256], [3.645, 8.691, 12.729], [7.219, 1.754, 11.02], [8.342, 2.738, 10.402], [0.121, 3.906, 9.358], [8.699, 10.322, 8.232], [7.541, 8.286, 9.478], [0.36, 6.923, 15.552], [9.184, 5.136, 10.992], [0.331, 6.598, 9.684], [1.402, 1.779, 9.957], [2.088, 3.343, 7.722], [1.981, 2.554, 12.382], [8.455, 9.644, 9.666], [4.715, 3.05, 9.479], [6.67, 4.733, 11.058], [6.198, 9.573, 12.972], [5.295, 6.881, 6.753], [3.365, 2.726, 21.622], [7.776, 0.472, 26.59], [7.447, 9.222, 24.777], [7.071, 4.023, 20.828], [10.087, 2.213, 22.455], [0.877, 0.513, 22.924], [10.216, 0.476, 26.539], [4.919, 9.228, 24.581], [8.798, 7.609, 22.791], [8.36, 0.465, 16.974], [1.085, 3.971, 25.066], [2.524, 3.97, 26.592], [4.966, 7.476, 26.539], [8.921, 5.722, 26.166], [4.946, 3.963, 17.804], [7.775, 3.971, 26.594], [2.198, 2.221, 24.778], [2.256, 0.992, 21.376], [10.023, 9.225, 22.356], [6.566, 1.372, 16.661], [1.413, 10.044, 18.633], [3.687, 0.356, 22.626], [2.525, 0.47, 26.592], [7.516, 0.545, 18.959], [8.926, 0.417, 22.17], [1.564, 1.562, 17.732], [7.448, 2.223, 24.779], [3.67, 5.721, 26.167], [3.671, 9.22, 26.166], [6.335, 3.973, 25.067], [3.038, 0.326, 19.674], [10.012, 5.883, 22.454], [1.755, 7.47, 20.668], [2.197, 9.222, 24.777], [6.092, 2.035, 20.728], [5.989, 7.486, 22.945], [8.554, 8.819, 20.621], [0.664, 2.046, 20.727], [1.684, 8.037, 18.708], [5.946, 3.852, 22.771], [9.065, 4.829, 14.839], [8.24, 5.537, 21.542], [5.025, 2.029, 22.495], [1.084, 0.472, 25.066], [8.921, 2.222, 26.167], [10.216, 3.977, 26.536], [10.17, 2.229, 24.582], [0.889, 7.457, 22.767], [7.776, 7.471, 26.591], [1.085, 7.472, 25.064], [8.921, 9.221, 26.166], [2.525, 7.47, 26.59], [10.169, 9.231, 24.58], [10.169, 5.73, 24.58], [4.785, 9.178, 22.51], [6.235, 0.37, 22.838], [9.209, 2.328, 16.908], [7.249, 7.343, 21.42], [2.198, 5.72, 24.777], [7.375, 0.148, 20.863], [6.335, 7.472, 25.066], [0.506, 4.072, 22.841], [6.334, 0.471, 25.065], [8.547, 0.524, 14.879], [7.448, 5.721, 24.78], [10.216, 7.477, 26.537], [3.405, 7.946, 21.834], [3.67, 2.221, 26.168], [4.92, 2.227, 24.583], [4.965, 3.976, 26.539], [4.966, 0.473, 26.538], [4.919, 5.73, 24.582], [4.984, 1.6, 18.38], [5.85, 3.545, 14.808], [6.775, 6.529, 15.66], [5.865, 5.806, 20.68], [2.866, 5.875, 20.21], [10.027, 2.463, 14.252], [2.569, 7.931, 15.166], [10.237, 3.305, 18.772], [3.542, 4.555, 13.012], [6.777, 5.196, 13.271], [9.302, 9.468, 12.784], [0.913, 9.501, 20.762], [7.256, 4.29, 16.728], [5.766, 2.198, 10.416], [6.01, 9.105, 20.87], [0.058, 6.373, 20.521], [4.009, 5.453, 22.297], [6.002, 1.008, 14.356], [2.277, 9.86, 16.743], [7.849, 3.972, 19.034], [9.38, 7.627, 18.332], [6.952, 6.966, 18.166], [3.325, 6.08, 16.282], [3.439, 3.96, 15.326], [5.087, 8.343, 16.786], [0.956, 4.234, 15.543], [8.66, 2.955, 21.389], [10.016, 10.021, 18.004], [1.105, 8.548, 12.912], [4.427, 6.312, 18.404]]}, "structure_after_r2SCAN": {"cell_angstrom": [10.5, 10.5, 32.0], "elements": "O Si O Si O O O Si Si Si Si O O O O O O O Si O O O O O O O O Si Si O O O Si Si Si Si O O O O O Si O Si Si O O Si O O O Si Si Si O O Si O O O O O O O O O O Si Si O O Si O O O Hf Hf O O O O Hf Hf O O Hf O O O Hf Hf O Hf O O O O O O Hf Hf Hf O Hf Hf O O O O O O O O O Hf Hf Hf O O O O Hf Hf O O O Hf O O Hf O Hf Hf O Hf O O O O Hf O O O O Ac O O O O Ac Ac Ac O Ac Ac O Ac O O O Ac Ac O O Ac O O Ac O O O O O Ac", "tags": "000111001000100001110011001000101100001100001110000111111100111110111110122111221122221221111121112222111211111111122221222222111121212122122222111111111111111111111111111111", "positions_angstrom": [[5.39, 8.342, 6.039], [2.246, 3.444, 6.123], [2.34, 6.485, 8.107], [2.399, 8.905, 11.765], [1.319, 4.907, 11.438], [4.934, 6.66, 12.961], [1.194, 2.421, 5.406], [0.856, 8.887, 6.622], [7.883, 4.366, 10.251], [4.861, 2.137, 6.738], [2.404, 6.354, 6.478], [0.125, 1.775, 7.731], [7.189, 1.75, 12.593], [1.341, 10.381, 6.184], [5.27, 7.155, 8.355], [6.27, 3.005, 6.75], [5.158, 4.375, 8.598], [9.29, 4.701, 16.945], [1.276, 1.205, 11.421], [1.181, 0.729, 14.53], [3.773, 2.955, 5.831], [7.704, 4.504, 8.634], [3.58, 0.396, 15.525], [3.488, 3.592, 10.465], [3.962, 6.274, 6.11], [1.108, 8.76, 8.219], [2.432, 8.044, 10.38], [6.443, 4.4, 7.603], [5.823, 9.786, 6.653], [7.312, 9.922, 6.064], [7.504, 0.201, 10.503], [1.628, 7.661, 5.883], [9.858, 4.766, 15.374], [6.182, 7.057, 16.885], [0.986, 2.712, 8.711], [5.941, 8.342, 9.211], [6.418, 5.698, 6.61], [5.719, 9.681, 8.282], [2.311, 10.478, 11.472], [9.652, 9.141, 10.538], [4.353, 1.982, 8.289], [0.433, 1.247, 6.227], [5.031, 0.62, 6.18], [8.786, 10.09, 6.617], [1.999, 0.032, 15.687], [5.214, 8.263, 10.633], [7.426, 8.049, 16.469], [1.553, 7.498, 9.121], [9.752, 8.802, 6.354], [9.444, 0.815, 5.765], [1.853, 4.984, 5.788], [2.564, 3.899, 11.765], [0.138, 5.167, 10.342], [5.231, 8.049, 12.24], [10.351, 0.812, 12.012], [3.819, 8.869, 12.645], [7.181, 1.719, 10.969], [8.285, 2.784, 10.46], [0.121, 3.906, 9.358], [8.699, 10.322, 8.232], [7.532, 8.266, 9.433], [0.003, 6.192, 14.978], [9.135, 5.211, 10.931], [0.337, 6.614, 9.689], [1.439, 1.763, 9.916], [2.088, 3.343, 7.722], [1.914, 2.471, 12.328], [8.434, 9.627, 9.654], [4.68, 3.066, 9.473], [6.607, 4.787, 11.088], [6.549, 8.757, 12.847], [5.295, 6.881, 6.753], [2.866, 1.788, 21.129], [7.269, -0.461, 26.072], [6.941, 8.289, 24.259], [6.652, 3.11, 20.401], [9.603, 1.389, 21.964], [0.4, -0.386, 22.439], [9.71, -0.456, 26.022], [4.412, 8.295, 24.063], [8.324, 6.694, 22.226], [8.075, -0.37, 16.614], [0.578, 3.039, 24.548], [2.018, 3.038, 26.074], [4.459, 6.544, 26.021], [8.414, 4.789, 25.648], [4.629, 2.889, 17.565], [7.269, 3.039, 26.076], [1.691, 1.289, 24.26], [1.715, 0.077, 20.868], [9.525, 8.343, 21.826], [6.327, 0.592, 16.196], [1.184, 9.13, 17.97], [3.192, -0.595, 22.065], [2.019, -0.462, 26.074], [7.099, -0.353, 18.508], [8.471, -0.392, 21.651], [1.552, 0.662, 17.159], [6.941, 1.29, 24.261], [3.163, 4.788, 25.649], [3.164, 8.287, 25.648], [5.828, 3.04, 24.549], [2.59, -0.622, 19.233], [9.476, 4.995, 21.913], [1.327, 6.591, 20.206], [1.691, 8.289, 24.26], [5.696, 1.1, 20.281], [5.554, 6.595, 22.397], [8.126, 8.023, 20.201], [0.126, 1.227, 20.209], [1.389, 7.159, 18.248], [5.375, 2.908, 22.328], [8.562, 4.228, 14.492], [7.78, 4.752, 20.843], [4.533, 1.08, 21.971], [0.577, -0.461, 24.548], [8.415, 1.29, 25.65], [9.71, 3.044, 26.018], [9.664, 1.296, 24.064], [0.406, 6.527, 22.295], [7.269, 6.539, 26.073], [0.578, 6.539, 24.546], [8.414, 8.289, 25.648], [2.018, 6.538, 26.072], [9.662, 8.298, 24.062], [9.662, 4.798, 24.063], [4.32, 8.227, 21.983], [5.746, -0.565, 22.388], [8.928, 1.5, 16.585], [6.713, 6.447, 20.714], [1.691, 4.788, 24.259], [6.914, -0.747, 20.397], [5.828, 6.539, 24.548], [0.144, 3.194, 22.383], [5.828, -0.462, 24.547], [8.424, -0.321, 14.583], [6.941, 4.788, 24.262], [9.71, 6.544, 26.019], [2.969, 6.948, 21.346], [3.164, 1.288, 25.65], [4.413, 1.295, 24.065], [4.459, 3.043, 26.021], [4.459, -0.459, 26.02], [4.412, 4.798, 24.064], [4.608, 0.467, 17.898], [5.32, 2.761, 14.521], [6.147, 5.64, 16.038], [5.326, 4.763, 20.215], [2.281, 4.892, 19.727], [9.533, 1.862, 14.006], [2.524, 6.846, 14.499], [10.242, 2.646, 18.124], [3.303, 4.499, 13.057], [6.211, 4.712, 13.336], [9.304, 8.783, 12.751], [0.45, 8.575, 20.301], [6.853, 3.231, 16.558], [5.711, 2.227, 10.433], [5.492, 8.286, 20.346], [-0.38, 5.52, 20.033], [3.433, 4.412, 21.79], [5.684, 0.347, 13.926], [1.835, 8.926, 16.012], [7.756, 2.879, 18.805], [9.099, 6.865, 18.028], [6.629, 6.466, 18.443], [2.907, 5.076, 15.954], [2.92, 2.943, 14.98], [4.704, 7.683, 16.97], [0.425, 3.505, 15.381], [7.989, 2.376, 21.691], [9.76, 9.247, 17.572], [1.279, 8.301, 12.752], [3.963, 5.333, 18.014]]}, "run_times": ["melt and quench of 2 cells with the learned potential PET-MAD, 64 runs (174 atoms): 2,699 to 5,147 s each on 4 vCPUs (AMD EPYC, Intel Xeon).", "r²SCAN relaxation, 128 runs (174 atoms): 419 to 4,135 s each on 16 vCPUs (AMD EPYC, Intel Xeon).", "a step, with no result as it stopped with an error, 8 runs: 7 to 9 s each on 16 vCPUs (AMD EPYC, Intel Xeon)."]}